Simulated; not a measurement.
{"formula": "Zr6Ru5Al7", "space_group": "P6_3/mcm", "property": "optical response and colour of a metal", "method": {"name": "r²SCAN", "program": "dft", "known_error": "In our tests on 21 metals, its reflectance near 633 nm missed the measured one by 4 percentage points in the median, but by 19 to 28 in copper, TiN and AuAl₂, and in an earlier test by 38 in VN."}, "notes": ["The spectrum is that of independent particles, without local fields or spin–orbit coupling. The free electrons' damping isn't calculated, but taken as 0.1 eV. The transitions between bands are smeared by 0.1 eV, and their lifetimes, which would smooth peaks and dips, are left out.", "A reflectance is a flat surface's at normal incidence, and the colour is that of its mirror reflection in daylight. They and ε are means over polarisations. The film is free-standing and has that mean ε, and the sunlight is AM1.5G. The sphere is far smaller than the wavelength, and a value for a range is a mean over photon energy.", "The lowest plasmon is taken as the first energy at which ε₁ rises through zero with an ε₂ under 2, or under 5 if that zero is sharp. The strongest peak of energy loss can lie far higher. Over 8 eV ε₁ often grazes zero, so the plasmon can be many eV wide, and another zero could have counted. Its energy hasn't been tested against measurement."], "structure": {"cell": {"a": 9.171, "c": 8.275}, "sites": [["Zr", "12k", 0.3245, 0, 0.0519], ["Ru", "4d", "1/3", "2/3", 0], ["Ru", "6g", 0.8263, 0, 0.25], ["Al", "2b", 0, 0, 0], ["Al", "12j", 0.1677, 0.6709, 0.25]], "relaxed_in": "r²SCAN", "starting_structure": "a guess, made by putting other elements into another crystal's structure, and relaxing or resizing it with learned potentials"}, "values": {"unscreened_plasma_energy_of_free_electrons_eV": 1.59, "least_unscreened_plasma_energy_over_polarisations_eV": 1.5, "polarisation_of_plasmon_and_onset": "along c", "lowest_plasmon_eV": 18.3, "interband_onset_eV": null, "reflectance_percent": {"450 nm": 49, "550 nm": 54, "633 nm": 57, "650 nm": 57}, "permittivity_at_633_nm": {"ε1": -0.47, "ε2": 24}, "interband_ε2": {"0.5 eV": 77, "0.75 eV": 55, "1 eV": 39, "1.25 eV": 37, "1.5 eV": 32, "2 eV": 23, "3 eV": 16, "5 eV": 8.6}, "plasmonic_quality_−ε1/ε2_at_633_nm": 0.02, "colour_CIELAB": {"L*": 79, "a*": 1, "b*": 4, "C*": 5}, "sunlight_absorbed_by_an_opaque_piece_percent": 42, "daylight_through_a_10_nm_film_percent": 22, "width_of_hyperbolic_range_eV": 0.0, "absorption_of_a_small_sphere_in_water_um2_per_um3": {"400 to 700 nm": 14, "700 to 1350 nm": 4.2}, "mean_interband_ε2_from_800_to_2500_nm": 45}, "ground_state": {"method": "r²SCAN", "program": "dft", "energy_above_hull_meV_per_atom": 0, "magnetic_order": "none"}, "notes_on_the_results": {"notes": ["The free electrons' plasma energy is 1.59 eV (1.5 across c and 1.8 along c). The plasmon is given for light polarised along c, where the crystal conducts best. That polarisation's ε₁ first rises through zero at 0.85 eV, but with an ε₂ of 50 that is too damped to count as a plasmon. The lowest zero that is sharp, or has little loss, is the plasmon at 18.30 eV.", "For light polarised along c, the ε₂ of the transitions between bands is already over 1 at 0.3 eV, the lowest energy that is looked at, so no onset is given. A clear window, in which it stays under 1 just above the plasmon, is looked for only where the plasmon lies under 5 eV.", "The absorption of a small sphere of it in water has no strong, clear peak between 0.5 and 5 eV, but rises to 60 μm² per μm³ by 5 eV. The sphere's plasmon needs ε₁ near −3.5 and a small ε₂.", "From 1.65 eV to 1.93 eV, ε₁ is negative for one polarisation and positive for another, and that is the widest of several such stretches. But to count as hyperbolic it has to be larger in size than ε₂ in both, and no such range is 0.05 eV wide. Within that stretch it comes nearest at 1.67 eV, where ε is 0.71 + 27i across c and −0.83 + 32i along c."]}, "run_times": {"this_property": ["r²SCAN single point with independent-particle optics (36 atoms, 150 k-points, 462 bands, k·p interpolation between the k-points): 2.8 min on 16 vCPUs (Intel Xeon)."]}}